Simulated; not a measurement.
{"formula": "VCoSi", "space_group": "F-43m", "property": "band gap", "method": {"name": "HSE06, without phonons or spin–orbit coupling, but for the values that name the coupling", "program": "dft", "known_error": "In our tests on eight compounds of Cr, Fe, Co or Ni without moments, HSE06's gap was always wider than the measured one, by 0.5 to 2.3 eV, about as much as it lay above plain r²SCAN's."}, "notes": ["The remaining notes are on the crystal's structure and ground state.", "r²SCAN puts the magnetic metals Cr, Fe and Co too low in energy beside many of their compounds, so one that has been made can seem unstable, most of all where that element is among its competing phases."], "values": {"band_gap_eV": 1.52, "gap_type": "indirect", "valence_top_at": "L", "conduction_bottom_at": "X", "least_direct_gap_eV": 2.01, "least_direct_gap_at": "X", "band_gap_with_spin_orbit_eV": 1.51}, "structure": {"cell": {"a": 5.381}, "sites": [["V", "4a", 0, 0, 0], ["Co", "4c", 0.25, 0.25, 0.25], ["Si", "4b", 0.5, 0.5, 0.5]], "relaxed_in": "r²SCAN", "starting_structure": "a calculated one from the Open Quantum Materials Database"}, "ground_state": {"method": "r²SCAN", "program": "dft", "energy_above_hull_meV_per_atom": 20, "band_gap_eV": 0.81, "magnetic_order": "none"}, "notes_on_the_results": {"notes": ["The gap with spin–orbit coupling is HSE06's, less the 0.01 eV that the coupling takes from the gap in r²SCAN on this structure.", "The remaining notes are on the crystal's structure and ground state.", "The crystal lies 20 meV per atom above another structure of this formula, a measured one (COD 8102916) in space group Pnma."]}, "run_times": {"this_property": ["HSE06 single point with band energies (3 atoms, 7×7×7 k-mesh, bands at 4 k-points): 9 s on 16 vCPUs (AMD EPYC).", "r²SCAN+SOC single point with band energies (3 atoms, 7×7×7 k-mesh, with a search for the band edges over many further k-points): 8 s on 4 vCPUs (AMD EPYC).", "Together these used 2.9 vCPU-minutes.", "Of these, the runs added for a study of the band edges with spin–orbit coupling (methods run: r²SCAN+SOC) used 32 vCPU-seconds.", "A calculation may also rest on runs that weren't added for it."]}}